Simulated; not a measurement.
{"formula": "ThBrCl3", "space_group": "Cmcm", "property": "one free layer's structure and bands, and the energy to peel it off the crystal", "method": {"name": "r²SCAN+rVV10, with HSE06 for the gap that is marked so", "program": "dft", "known_error": "In our tests its exfoliation energies lay within the wide scatter of measurements for three crystals and 35% under the one measurement for a fourth, the gaps of 11 monolayers were on average a fifth narrower than tunnelling spectra give on a substrate (which itself narrows them), and the ionisation energies of three dichalcogenides were within 0.15 eV of the usual values on a substrate, so that with the narrow gaps their affinities came out 0.4 to 0.6 eV too large, while wide-gap BN's ionisation energy was 1.5 eV too small. Those tests were all without HSE06."}, "notes": ["X lies along the layer's a, and Y along its b.", "Here k is in the reciprocal vectors of the layer's cell.", "The layer's other figures leave out spin–orbit coupling.", "The shortest contact between the crystal's layers is Br–Cl.", "The layer was relaxed with about 14 Å of vacuum between its images, keeping its symmetry, and wasn't tested for distortions or unstable vibrations. Its cell is converged to about 0.3% by its stress, with any steps made between relaxations in fixed cells.", "The space group and the ground state are the bulk crystal's, as are the sizes of the errors in the later notes, though their warnings about the method hold for the layer too.", "The remaining notes are on the crystal's structure and ground state.", "The gap of a halide in r²SCAN+rVV10 is typically 25 to 35% too narrow, by our tests."], "caution": "Some of these results are doubtful; see the notes after them.", "structure": {"free_layer": {"layer_group_in_its_standard_setting": "pmma", "cell": {"a": 5.506, "b": 8.624, "gamma": 90.0}, "columns": ["element", "x", "y", "height_Å"], "atoms": [["Th", 0.0, 0.25, -0.849], ["Th", 0.0, 0.75, 0.849], ["Br", 0.0, 0.25, -3.564], ["Br", 0.0, 0.75, 3.564], ["Cl", 0.0, 0.565, -1.495], ["Cl", 0.0, 0.935, -1.495], ["Cl", 0.5, 0.25, -0.579], ["Cl", 0.5, 0.75, 0.579], ["Cl", 0.0, 0.065, 1.495], ["Cl", 0.0, 0.435, 1.495]], "relaxed_in": "r²SCAN+rVV10"}, "bulk_crystal": {"cell": {"a": 5.527, "b": 13.83, "c": 8.603}, "sites": [["Th", "4c", 0, 0.06, 0.25], ["Br", "4c", 0, 0.2575, 0.25], ["Cl", "4c", 0, 0.546, 0.25], ["Cl", "8f", 0, 0.1081, 0.5641]], "relaxed_in": "r²SCAN+rVV10", "starting_structure": "a calculated one from the Alexandria database"}}, "values": {"exfoliation_energy_meV_per_Å2": 11.6, "exfoliation_energy_meV_per_atom": 55, "layer_band_gap_eV": 3.57, "layer_gap_is_direct": null, "layer_least_direct_gap_eV": 3.58, "layer_least_direct_gap_at": "a point 0.7 of the way from Γ to Y", "layer_band_gap_hse06_eV": 4.31, "layer_band_gap_with_spin_orbit_eV": 3.51, "layer_ionisation_energy_eV": 7.9, "layer_electron_affinity_eV": 4.33, "layer_magnetic_order": "none", "layer_thickness_between_outermost_nuclei_Å": 7.13, "layer_strain_when_freed_percent": {"least": -0.4, "greatest": 0.2}, "layer_spacing_in_the_crystal_Å": 6.91, "shortest_contact_between_layers_Å": 3.69}, "ground_state": {"method": "r²SCAN+rVV10", "program": "dft", "energy_above_hull_meV_per_atom": 116, "magnetic_order": "none"}, "notes_on_the_results": {"notes": ["The layer's gap comes out indirect, with its valence top at a point near k = (0.5, 0.38) and its conduction bottom at a point 0.6 of the way from Γ to Y, but by under 0.1 eV, too little for the method to settle.", "In HSE06, by the DFT code, at the same positions and without spin–orbit coupling, the layer's gap is 4.31 eV, direct or nearly so. The crystal's gap in HSE06 is 4.22 eV.", "In the DFT code's r²SCAN+rVV10, the layer's gap is 3.51 eV with spin–orbit coupling and 3.57 eV without.", "The remaining notes are on the crystal's structure and ground state.", "The crystal's relaxation moved far from the starting structure."]}, "run_times": {"this_property": ["r²SCAN+rVV10 single point, 6 runs (10 atoms): from 7 s (48 k-points) to 19 s (12 k-points, cell with vacuum) on 4 vCPUs, summing to 81 s.", "r²SCAN+rVV10 relaxation in a fixed cell, 4 runs (10 atoms, 12 k-points, cell with vacuum): from 9 s (4 steps) to 14 s (5 steps) on 16 vCPUs (Intel Xeon), summing to 45 s.", "r²SCAN+rVV10 single point with band energies, 4 runs (10 atoms, 12 k-points, cell with vacuum): from 17 s (bands at 24 k-points) to 28 s (bands at 46 k-points) on 16 vCPUs (Intel Xeon), summing to 92 s.", "HSE06 single point with band energies (10 atoms, 6 k-points, bands at 4 k-points, cell with vacuum): 10 s on 32 vCPUs (AMD EPYC).", "HSE06 single point with band energies (10 atoms, 32 k-points, bands at 7 k-points): 20 s on 16 vCPUs (Intel Xeon).", "r²SCAN+rVV10+SOC single point with band energies (10 atoms, 8 k-points, bands at 16 k-points, cell with vacuum): 11 s on 16 vCPUs (AMD EPYC).", "Together these used 56 vCPU-minutes."]}}